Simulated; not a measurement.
{"material": "amorphous Si₀.₇Ti₀.₃O₁.₂₂N₀.₅₂ on GaN", "family": "amorphous insulators on GaN and silicon carbide", "design": {"channel": "GaN", "host": "Si", "guest": "Ti", "share": 0.3, "nitrogen": 0.3}, "what": "one cell of amorphous Si₀.₇Ti₀.₃O₁.₂₂N₀.₅₂", "formula": "Ti13N22O53Si30", "method": "Quenched from the melt with the learned potential PET-MAD, which also gave the vibrations, and relaxed with its cell in r²SCAN (our DFT code). The gap with vibrations is from one snapshot, so its difference from the gap at rest is noisy. A gap is at Γ. It passes over one filled level for every 20 anions, and up to as many empty ones that are spread over fewer than ten atoms. The optical permittivity is from r²SCAN in VASP.", "check_against_measurements": {"summary": "Barriers for holes were compared with 18 photoemission values from three groups, mostly of simple oxides on GaN. A change of insulator within one group's values was 0.63 eV off, against 1.03 eV for predicting no change, but among the metal oxides alone it was hardly better than predicting no change. Barriers for electrons failed the same check (1.6 eV off, no better than no change), and oxynitrides, the interface's own dipole and the other properties are unchecked.", "properties": {"barrier for holes": {"bar": "missed, with an error in a change of 0.63 eV, where 0.5 was allowed and predicting no change gives 1.03", "least_change_taken_as_resolved": "0.65 eV"}}, "failed": {"barrier for electrons": "an error in a change of 1.63 eV, against a bar of 0.50 and 1.60 for predicting no change"}}, "known_limit": "Against 12 measured cases on GaN and SiC, ten of this method's conduction edges were within about 0.8 eV, as often high as low. MgO's was about 3 eV too low, and that of an oxide of Al and Ti 1.5 eV too high. So a change in the barrier for electrons between insulators was no better than predicting none.", "caveats": ["By our own rule, a cell is partly crystallised if its cations' strongest Bragg peak is over half a perfect crystal's. Glassy ones have 0.15 to 0.4 of it, and some lie between.", "The hybrid's gaps of these glasses can miss those of real films by about 2 eV either way. Silica's is 9.9 eV against a measured 8.9 (Afanas'ev and Stesmans, 2000), and MgO's barriers on GaN are 2.3 eV for holes and 0.1 for electrons, against a measured 1.2 and 2.8 (Supardan and colleagues, 2019)."], "quench_ps": 14.4, "partly_crystallised": false, "density_g_cm3": 2.681, "optical_permittivity_zz": 3.41, "gap_ev": {"r2scan": 3.023, "hse06": 4.131, "dielectric_dependent_pbe0": 5.29, "dielectric_dependent_pbe0_with_vibrations": 4.998}, "cations": {"Si": {"anions_around": 4.033, "median_bond_angstrom": 1.656}, "Ti": {"anions_around": 4.692, "median_bond_angstrom": 1.888}}, "largest_force_left_ev_angstrom": 0.049, "structure_from_learned_potential": {"lattice_angstrom": [[11.792, 0.0, 0.0], [0.0, 11.792, 0.0], [0.0, 0.0, 11.792]], "sites_fractional": [["O", 0.4626, 0.8373, 0.3348], ["Si", 0.2692, 0.6074, 0.5203], ["O", 0.1776, 0.0701, 0.3436], ["O", 0.5665, 0.2799, 0.075], ["Si", 0.8612, 0.6198, 0.0491], ["O", 0.0826, 0.3483, 0.6709], ["Si", 0.0062, 0.3552, 0.3361], ["O", 0.7827, 0.5338, 0.9768], ["O", 0.5624, 0.5242, 0.9112], ["Si", 0.8025, 0.9142, 0.782], ["O", 0.8711, 0.5847, 0.1864], ["O", 0.1459, 0.5235, 0.8321], ["N", 0.4926, 0.432, 0.3454], ["O", 0.9573, 0.9391, 0.5668], ["O", 0.5214, 0.749, 0.5519], ["N", 0.5568, 0.0373, 0.0392], ["N", 0.1309, 0.9623, 0.7585], ["O", 0.8659, 0.4117, 0.6448], ["Si", 0.6773, 0.9834, 0.4943], ["Si", 0.6635, 0.2255, 0.816], ["O", 0.3619, 0.8893, 0.6695], ["O", 0.1528, 0.7933, 0.9399], ["O", 0.7382, 0.5855, 0.5491], ["O", 0.2177, 0.568, 0.0666], ["O", 0.1459, 0.2801, 0.9055], ["Si", 0.772, 0.3065, 0.2426], ["Ti", 0.2666, 0.1762, 0.2694], ["O", 0.4874, 0.301, 0.5398], ["Si", 0.3825, 0.2112, 0.8085], ["Si", 0.6922, 0.0369, 0.0017], ["O", 0.1321, 0.6117, 0.5088], ["Si", 0.6895, 0.2831, 0.0193], ["N", 0.7299, 0.5635, 0.7555], ["Si", 0.8841, 0.8712, 0.4654], ["Ti", 0.4841, 0.0419, 0.3268], ["O", 0.7038, 0.413, 0.2976], ["N", 0.339, 0.095, 0.7262], ["Si", 0.008, 0.5674, 0.1744], ["O", 0.3313, 0.6657, 0.4127], ["Ti", 0.7694, 0.0266, 0.2696], ["N", 0.7786, 0.9874, 0.1153], ["N", 0.261, 0.4803, 0.2596], ["O", 0.5394, 0.9478, 0.819], ["Ti", 0.4934, 0.0437, 0.7097], ["N", 0.5286, 0.1909, 0.7835], ["Ti", 0.6141, 0.7845, 0.3837], ["O", 0.6128, 0.6277, 0.3747], ["Si", 0.8396, 0.8874, 0.0281], ["N", 0.7216, 0.1668, 0.9377], ["Si", 0.604, 0.512, 0.2954], ["Si", 0.1702, 0.3718, 0.2093], ["O", 0.7345, 0.2307, 0.7001], ["O", 0.9304, 0.8641, 0.7742], ["O", 0.326, 0.6531, 0.896], ["N", 0.7567, 0.9354, 0.9154], ["Si", 0.3407, 0.7759, 0.3322], ["Si", 0.5972, 0.8248, 0.8368], ["O", 0.9996, 0.6002, 0.0324], ["O", 0.5748, 0.0049, 0.5838], ["N", 0.3314, 0.3384, 0.7509], ["O", 0.6058, 0.5731, 0.1672], ["O", 0.76, 0.0952, 0.5098], ["Si", 0.2461, 0.9893, 0.4277], ["Ti", 0.1754, 0.3772, 0.79], ["O", 0.3182, 0.674, 0.6313], ["N", 0.0379, 0.4345, 0.2138], ["O", 0.1283, 0.2913, 0.3226], ["Ti", 0.1038, 0.9382, 0.9259], ["O", 0.0865, 0.7766, 0.6384], ["O", 0.9971, 0.39, 0.4684], ["Si", 0.9704, 0.3387, 0.5942], ["Si", 0.0287, 0.8942, 0.6785], ["Si", 0.4834, 0.2916, 0.3997], ["N", 0.6361, 0.9756, 0.3542], ["N", 0.5714, 0.7629, 0.9688], ["N", 0.3533, 0.1911, 0.9482], ["O", 0.8908, 0.2921, 0.3083], ["O", 0.3777, 0.0308, 0.4374], ["O", 0.7311, 0.1758, 0.2495], ["Si", 0.8116, 0.1411, 0.6283], ["Ti", 0.4105, 0.4039, 0.6209], ["O", 0.688, 0.3572, 0.8873], ["Si", 0.4218, 0.7646, 0.6491], ["Ti", 0.6491, 0.7129, 0.1066], ["O", 0.1995, 0.9927, 0.5564], ["N", 0.8041, 0.7485, 0.0485], ["O", 0.8833, 0.9494, 0.3496], ["Ti", 0.6169, 0.6273, 0.6372], ["O", 0.928, 0.2066, 0.5977], ["N", 0.51, 0.7261, 0.7607], ["N", 0.7415, 0.8512, 0.4972], ["O", 0.7081, 0.8169, 0.748], ["O", 0.1625, 0.0683, 0.9908], ["O", 0.3153, 0.716, 0.2094], ["N", 0.3427, 0.2853, 0.3614], ["Si", 0.6929, 0.5025, 0.8764], ["Si", 0.2308, 0.6084, 0.1969], ["Si", 0.825, 0.5421, 0.6483], ["Ti", 0.1797, 0.6372, 0.9333], ["N", 0.2144, 0.2624, 0.1282], ["O", 0.9419, 0.6134, 0.6367], ["O", 0.1016, 0.6513, 0.2307], ["O", 0.5187, 0.5141, 0.6465], ["N", 0.3145, 0.471, 0.5075], ["N", 0.3921, 0.0955, 0.2081], ["O", 0.2434, 0.8616, 0.3753], ["Si", 0.026, 0.6853, 0.5559], ["Si", 0.2168, 0.1994, 0.9958], ["O", 0.9534, 0.7497, 0.4572], ["O", 0.6603, 0.7893, 0.2341], ["Si", 0.3451, 0.4323, 0.3662], ["Ti", 0.4766, 0.6514, 0.8999], ["Si", 0.2541, 0.9875, 0.6835], ["Ti", 0.4656, 0.1507, 0.0691], ["O", 0.9716, 0.9153, 0.0033], ["O", 0.7838, 0.3312, 0.1053], ["O", 0.5502, 0.1801, 0.3662], ["O", 0.8059, 0.0318, 0.7125]]}, "structure_after_r2scan": {"lattice_angstrom": [[11.89, -0.192, 0.01], [-0.192, 11.652, 0.046], [0.01, 0.046, 11.722]], "sites_fractional": [["O", 0.4611, 0.843, 0.3327], ["Si", 0.2699, 0.606, 0.5206], ["O", 0.1754, 0.0607, 0.3423], ["O", 0.5685, 0.2787, 0.0744], ["Si", 0.8607, 0.6195, 0.052], ["O", 0.0854, 0.3554, 0.671], ["Si", 0.0055, 0.3532, 0.3358], ["O", 0.7711, 0.5388, 0.9832], ["O", 0.5579, 0.5197, 0.905], ["Si", 0.8053, 0.9131, 0.7807], ["O", 0.8741, 0.5804, 0.1885], ["O", 0.1559, 0.5285, 0.8287], ["N", 0.4887, 0.4286, 0.3475], ["O", 0.9544, 0.9392, 0.5677], ["O", 0.5213, 0.7545, 0.5501], ["N", 0.5532, 0.0329, 0.0429], ["N", 0.1303, 0.9648, 0.7595], ["O", 0.8679, 0.4125, 0.645], ["Si", 0.6787, 0.9828, 0.4953], ["Si", 0.6625, 0.2264, 0.8151], ["O", 0.3648, 0.8917, 0.6706], ["O", 0.1471, 0.7948, 0.944], ["O", 0.7434, 0.5868, 0.5487], ["O", 0.2126, 0.5631, 0.0666], ["O", 0.1512, 0.2808, 0.9053], ["Si", 0.7689, 0.3084, 0.2447], ["Ti", 0.2645, 0.1707, 0.2687], ["O", 0.4819, 0.2967, 0.5427], ["Si", 0.385, 0.2138, 0.808], ["Si", 0.6871, 0.034, 0.002], ["O", 0.1345, 0.6166, 0.5061], ["Si", 0.6912, 0.283, 0.0194], ["N", 0.7324, 0.5659, 0.7549], ["Si", 0.8826, 0.8703, 0.4646], ["Ti", 0.4827, 0.0363, 0.3239], ["O", 0.7, 0.4115, 0.3011], ["N", 0.3407, 0.0969, 0.7261], ["Si", 0.0087, 0.5632, 0.1711], ["O", 0.3373, 0.6627, 0.4125], ["Ti", 0.7689, 0.0262, 0.2682], ["N", 0.7747, 0.9879, 0.1129], ["N", 0.2593, 0.4778, 0.2613], ["O", 0.5448, 0.9505, 0.818], ["Ti", 0.493, 0.0426, 0.7084], ["N", 0.528, 0.194, 0.7811], ["Ti", 0.6116, 0.7858, 0.3838], ["O", 0.6131, 0.6264, 0.3775], ["Si", 0.8359, 0.8885, 0.0284], ["N", 0.7193, 0.1657, 0.9371], ["Si", 0.6013, 0.5092, 0.2985], ["Si", 0.1685, 0.368, 0.2087], ["O", 0.7345, 0.23, 0.6992], ["O", 0.9306, 0.8622, 0.7756], ["O", 0.3288, 0.6673, 0.9072], ["N", 0.7462, 0.9269, 0.9133], ["Si", 0.3412, 0.7747, 0.331], ["Si", 0.6067, 0.8296, 0.8407], ["O", 0.9963, 0.5977, 0.029], ["O", 0.5768, 0.0041, 0.5841], ["N", 0.335, 0.3433, 0.7519], ["O", 0.6017, 0.5671, 0.1688], ["O", 0.7638, 0.095, 0.5117], ["Si", 0.2456, 0.9839, 0.428], ["Ti", 0.1808, 0.3804, 0.7895], ["O", 0.32, 0.6727, 0.6328], ["N", 0.0384, 0.4292, 0.2096], ["O", 0.1231, 0.2856, 0.3224], ["Ti", 0.1003, 0.9394, 0.9255], ["O", 0.0883, 0.7813, 0.6361], ["O", 0.0004, 0.3951, 0.4669], ["Si", 0.9735, 0.3446, 0.5948], ["Si", 0.0284, 0.8958, 0.6782], ["Si", 0.4776, 0.2865, 0.4019], ["N", 0.6374, 0.975, 0.3547], ["N", 0.5761, 0.7577, 0.9692], ["N", 0.3561, 0.1935, 0.9491], ["O", 0.8852, 0.2949, 0.3132], ["O", 0.3763, 0.0299, 0.4356], ["O", 0.7278, 0.1748, 0.2485], ["Si", 0.8145, 0.1437, 0.6302], ["Ti", 0.4132, 0.4064, 0.6193], ["O", 0.6906, 0.3583, 0.8869], ["Si", 0.4244, 0.7664, 0.6502], ["Ti", 0.6503, 0.7071, 0.1071], ["O", 0.2005, 0.9889, 0.5572], ["N", 0.8064, 0.7486, 0.0552], ["O", 0.8807, 0.9508, 0.3485], ["Ti", 0.6238, 0.6367, 0.6307], ["O", 0.9314, 0.2099, 0.5989], ["N", 0.5128, 0.7306, 0.761], ["N", 0.74, 0.8485, 0.496], ["O", 0.7093, 0.8172, 0.7405], ["O", 0.1662, 0.0664, 0.9922], ["O", 0.3153, 0.7161, 0.2073], ["N", 0.3378, 0.2794, 0.364], ["Si", 0.6892, 0.5052, 0.8759], ["Si", 0.2293, 0.606, 0.1967], ["Si", 0.827, 0.5431, 0.6494], ["Ti", 0.1827, 0.6406, 0.9343], ["N", 0.2149, 0.2591, 0.1295], ["O", 0.9453, 0.6153, 0.6364], ["O", 0.102, 0.6489, 0.2294], ["O", 0.5222, 0.522, 0.6387], ["N", 0.3109, 0.4678, 0.5097], ["N", 0.39, 0.095, 0.2081], ["O", 0.2431, 0.8542, 0.3777], ["Si", 0.0289, 0.6881, 0.5525], ["Si", 0.2206, 0.1998, 0.9956], ["O", 0.9542, 0.7513, 0.4544], ["O", 0.6518, 0.7904, 0.2307], ["Si", 0.3421, 0.4286, 0.3682], ["Ti", 0.4773, 0.6508, 0.8971], ["Si", 0.255, 0.9879, 0.6849], ["Ti", 0.4655, 0.1484, 0.0687], ["O", 0.9641, 0.9253, 0.9974], ["O", 0.7842, 0.3342, 0.1064], ["O", 0.5468, 0.1788, 0.3659], ["O", 0.8151, 0.0359, 0.7182]]}, "run_times": ["r²SCAN and HSE06 on the channel's crystal in our DFT code (4 atoms): 11 s on 16 vCPUs (Intel Xeon).", "melt, quench and vibrations of the glass with PET-MAD, 6 runs (118 atoms): 959 to 1,704 s each on 4 vCPUs (Intel Xeon).", "r²SCAN relaxation of the glass in our DFT code, 6 runs (118 atoms): 251 to 644 s each on 16 vCPUs (Intel Xeon).", "levels of the glass in our DFT code, once with HSE06 and twice with dielectric-dependent PBE0, 6 runs (118 atoms): 392 to 620 s each on 16 vCPUs (Intel Xeon).", "melt and quench of the insulator on the channel with PET-MAD, 10 runs (302 atoms): 765 to 1,683 s each on 16 vCPUs (AMD EPYC, Intel Xeon).", "r²SCAN relaxation of the stack in our DFT code, 10 runs (392 atoms): 387 to 962 s each on 16 vCPUs (Intel Xeon)."]}